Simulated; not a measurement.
{"formula": "Ca3(BO3)P", "space_group": "P6_3/mmc", "property": "band gap", "method": {"name": "HSE06, without phonons or spin–orbit coupling, but for the values that name the coupling", "program": "dft", "known_error": "In our tests on 150 semiconductors to which it gave 1 to 4 eV, HSE06 missed the measured gap by 0.3 eV on average, and was up to about 1 eV too narrow in ionic ones."}, "structure": {"cell": {"a": 5.052, "c": 11.87}, "sites": [["Ca", "2b", 0, 0, 0.25], ["Ca", "4f", "1/3", "2/3", 0.6029], ["B", "2c", "1/3", "2/3", 0.25], ["P", "2a", 0, 0, 0], ["O", "6h", 0.4895, 0.979, 0.25]], "relaxed_in": "r²SCAN", "starting_structure": "a calculated one, made by putting other elements into a structure from the Materials Project or the Crystallography Open Database and relaxing it with the learned potential PET-OMat"}, "values": {"band_gap_eV": 3.3, "gap_type": "direct", "valence_top_at": "Γ", "conduction_bottom_at": "Γ", "least_direct_gap_eV": 3.3, "band_gap_with_spin_orbit_eV": 3.3}, "ground_state": {"method": "r²SCAN", "program": "dft", "energy_above_hull_meV_per_atom": 0, "band_gap_eV": 2.98, "magnetic_order": "none"}, "notes_on_the_results": {"notes": ["Spin–orbit coupling doesn't change the gap in r²SCAN on this structure, and so is taken not to change HSE06's."]}, "run_times": {"this_property": ["HSE06 single point with band energies (16 atoms, 50 k-points, bands at 4 k-points): 20 s on 16 vCPUs (AMD EPYC).", "r²SCAN+SOC single point with band energies (16 atoms, 50 k-points, with a search for the band edges over many further k-points): 16 s on 16 vCPUs (AMD EPYC).", "Together these used 9.6 vCPU-minutes.", "Of these, the runs added for a study of the band edges with spin–orbit coupling (methods run: r²SCAN+SOC) used 4.3 vCPU-minutes.", "A calculation may also rest on runs that weren't added for it."]}}